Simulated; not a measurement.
{"material": "amorphous Zr₀.₆Tm₀.₄O₁.₅₄N₀.₁₇ on Si", "family": "amorphous insulators on silicon, germanium and other cubic channels", "design": {"channel": "Si", "host": "Zr", "guest": "Tm", "share": 0.4, "nitrogen": 0.1}, "what": "one periodic stack of amorphous Zr₀.₆Tm₀.₄O₁.₅₄N₀.₁₇ and Si(001), with two interfaces", "formula": "Tm16Zr24N8O76Si88", "method": "A stack is periodic, with two abrupt interfaces on Si(001), and has no native oxide, interlayer, hydrogen or fixed charge. The insulator has just enough extra anions to take the electrons of the faces' cut bonds. The insulator was melted and quenched between the faces by the learned potential PET-MAD, with every mass set to 25 u, under restraints that keep the channel whole, its back bonds free of anions, the anions apart and the film unpolarised. Then r²SCAN relaxed it for up to about eight steps at one k-point, with the channel's inner planes held, and lined up the two sides by the potentials at their atoms. The insulator's edges are medians over 6 cells of the glass alone, which PET-MAD quenched and r²SCAN relaxed. They are from PBE0 with 1/ε∞ of exact exchange, in one snapshot of PET-MAD's zero-point and 300 K vibrations. The channel's edges are HSE06's at r²SCAN's lattice, with the valence edge raised as spin–orbit coupling raises r²SCAN's. The code is our DFT code, but for the channel's lattice and spin–orbit shift and the glass's ε∞, which are VASP's.", "check_against_measurements": {"summary": "This method failed its check, against internal photoemission from one group on 12 channels and photoemission from seven groups on silicon. Between channels, a change in the insulator's conduction edge over the channel's valence edge was 0.68 eV off (root mean square), where 0.5 was allowed and predicting no change gives 0.70. A change of insulator was 0.69 eV off for electrons, against 0.64, and 0.87 for holes, against 0.92. Without silica, both were about twice as far off as predicting no change. Against internal photoemission, the conduction edges of insulators other than silica lay 0.5 eV too low on silicon, on average, and 0.5 eV too high on germanium. Barriers for holes were 0.7 eV too high on average, and Al₂O₃'s and HfO₂'s on silicon 0.9 to 2.3 eV too high. Nine of the alloy channels weren't compared, SiGe among them. The channel's gap, which the barrier for electrons subtracts, is unchecked, as are the density, the permittivity and the bonds.", "properties": {}}, "known_limit": "Where our DFT code holds a lanthanide's 4f shell in the core, it uses pslibrary's PAW files with an added f projector. That projector was set by agreement with VASP, so a repeat in VASP isn't wholly independent.", "caveats": ["The potential feels no long-range field, and it sets where the ions near the interface end up, and so the interface's dipole. Melting eight pairs again in r²SCAN moved their mean barriers by up to 0.7 eV, and the standard errors leave that out.", "A stack has a gap if r²SCAN gives it over 0.3 eV at its one k-point. The others are averaged in, and the mean is unsound if they are the majority.", "The learned potential treated Tm as Lu. DFT has Tm with its 4f shell in the core, so the edges leave out any 4f levels.", "By our own rule, a cell is partly crystallised if its cations' strongest Bragg peak is over half a perfect crystal's. Glassy ones have 0.15 to 0.4 of it, and some lie between.", "The hybrid's gaps of these glasses can miss those of real films by about 2 eV either way. Silica's is 9.9 eV against a measured 8.9 (Afanas'ev and Stesmans, 2000)."], "why_null": "On silicon, melts by this potential put the conduction edges of Al₂O₃, AlN and ZrO₂ 0.9 to 1.7 eV below those from internal photoemission, so such melts' barriers are left null where the cations are mostly Al or mostly Zr.", "against_photoemission": "This very pair wasn't compared. In the check's ZrO₂ on Si, the insulator's conduction edge over the channel's valence edge is 0.57 eV below the median of 3 series of measurements (whose values span 1.0 eV), and the barrier for holes is 0.30 eV above the median of 3 series of measurements (whose values span 0.6 eV). Nitrogen moves the valence edge, and this design may miss by another amount.", "this_stack": {"electron_barrier_ev": null, "hole_barrier_ev": null, "r2scan_gap_at_one_k_point_ev": 1.043}, "mean_of_all_stacks": {"electron_barrier_ev": null, "hole_barrier_ev": null, "percent_with_a_gap": 100.0}, "partly_crystallised": false, "strongest_bragg_peak_of_the_cations": 0.28, "mean_atom_of_the_channel_faces": {"bonds_to_insulator_anions": 2.0, "bonds_to_insulator_cations": 0.0, "bonds_along_the_face": 0.0, "share_with_under_four_bonds": 0.0}, "largest_force_left_ev_angstrom": 0.112, "quench_ps": 13.8, "structure_from_learned_potential": {"lattice_angstrom": [[10.88, 0.0, 0.0], [0.0, 10.88, 0.0], [0.0, 0.0, 30.105]], "sites_fractional": [["Si", 0.9977, 0.962, 0.4534], ["Si", 0.2755, 0.2669, 0.4554], ["Si", 0.0182, 0.5361, 0.4607], ["Si", 0.2371, 0.7241, 0.4526], ["Si", 0.5087, 0.029, 0.4514], ["Si", 0.7187, 0.2301, 0.4538], ["Si", 0.4709, 0.4814, 0.4487], ["Si", 0.7685, 0.7859, 0.4532], ["Si", 0.1205, 0.3791, 0.4147], ["Si", 0.3738, 0.1339, 0.4045], ["Si", 0.134, 0.8665, 0.4051], ["Si", 0.369, 0.6207, 0.4038], ["Si", 0.6221, 0.3735, 0.4056], ["Si", 0.8816, 0.1237, 0.4143], ["Si", 0.6218, 0.8835, 0.4079], ["Si", 0.8741, 0.6304, 0.4095], ["Si", 0.0003, 0.2519, 0.3661], ["Si", 0.2509, 0.0018, 0.3614], ["Si", 0.9999, 0.7489, 0.3613], ["Si", 0.2416, 0.4944, 0.362], ["Si", 0.5008, 0.2512, 0.3593], ["Si", 0.7545, 0.0047, 0.3636], ["Si", 0.5007, 0.7507, 0.3625], ["Si", 0.7508, 0.5027, 0.3629], ["Si", 0.125, 0.125, 0.3162], ["Si", 0.375, 0.375, 0.3162], ["Si", 0.125, 0.625, 0.3162], ["Si", 0.375, 0.875, 0.3162], ["Si", 0.625, 0.125, 0.3162], ["Si", 0.875, 0.375, 0.3162], ["Si", 0.625, 0.625, 0.3162], ["Si", 0.875, 0.875, 0.3162], ["Si", 0.0, 0.0, 0.271], ["Si", 0.25, 0.25, 0.271], ["Si", 0.0, 0.5, 0.271], ["Si", 0.25, 0.75, 0.271], ["Si", 0.5, 0.0, 0.271], ["Si", 0.75, 0.25, 0.271], ["Si", 0.5, 0.5, 0.271], ["Si", 0.75, 0.75, 0.271], ["Si", 0.125, 0.375, 0.2259], ["Si", 0.375, 0.125, 0.2259], ["Si", 0.125, 0.875, 0.2259], ["Si", 0.375, 0.625, 0.2259], ["Si", 0.625, 0.375, 0.2259], ["Si", 0.875, 0.125, 0.2259], ["Si", 0.625, 0.875, 0.2259], ["Si", 0.875, 0.625, 0.2259], ["Si", 0.0, 0.25, 0.1807], ["Si", 0.25, 0.0, 0.1807], ["Si", 0.0, 0.75, 0.1807], ["Si", 0.25, 0.5, 0.1807], ["Si", 0.5, 0.25, 0.1807], ["Si", 0.75, 0.0, 0.1807], ["Si", 0.5, 0.75, 0.1807], ["Si", 0.75, 0.5, 0.1807], ["Si", 0.125, 0.125, 0.1355], ["Si", 0.375, 0.375, 0.1355], ["Si", 0.125, 0.625, 0.1355], ["Si", 0.375, 0.875, 0.1355], ["Si", 0.625, 0.125, 0.1355], ["Si", 0.875, 0.375, 0.1355], ["Si", 0.625, 0.625, 0.1355], ["Si", 0.875, 0.875, 0.1355], ["Si", 0.0028, 0.9976, 0.0931], ["Si", 0.2474, 0.2523, 0.0877], ["Si", 0.998, 0.5013, 0.0874], ["Si", 0.2495, 0.7507, 0.0902], ["Si", 0.4971, 0.0028, 0.0882], ["Si", 0.7475, 0.252, 0.0893], ["Si", 0.5023, 0.4991, 0.0916], ["Si", 0.7514, 0.7463, 0.0893], ["Si", 0.124, 0.3822, 0.0399], ["Si", 0.3702, 0.1247, 0.0407], ["Si", 0.1221, 0.875, 0.0463], ["Si", 0.3785, 0.6249, 0.0477], ["Si", 0.621, 0.378, 0.0434], ["Si", 0.8776, 0.119, 0.0494], ["Si", 0.6232, 0.8715, 0.0454], ["Si", 0.8712, 0.6213, 0.0398], ["Si", 0.0088, 0.2272, 0.0023], ["Si", 0.2233, 0.0089, 0.9969], ["Si", 0.984, 0.7711, 0.9994], ["Si", 0.2793, 0.4946, 0.9979], ["Si", 0.4767, 0.2766, 0.9976], ["Si", 0.7748, 0.9734, 0.0049], ["Si", 0.5134, 0.731, 0.0009], ["Si", 0.718, 0.5196, 0.994], ["Zr", 0.4034, 0.7695, 0.6138], ["Zr", 0.7842, 0.9973, 0.7895], ["O", 0.4192, 0.9084, 0.6646], ["N", 0.9011, 0.8401, 0.8101], ["Tm", 0.2272, 0.8544, 0.6936], ["Tm", 0.9445, 0.3967, 0.9062], ["O", 0.3586, 0.7725, 0.738], ["O", 0.4497, 0.7866, 0.9557], ["O", 0.6165, 0.126, 0.4671], ["O", 0.2439, 0.1808, 0.4969], ["Zr", 0.8259, 0.1232, 0.9144], ["N", 0.6532, 0.1419, 0.6213], ["O", 0.8772, 0.8727, 0.9871], ["O", 0.9607, 0.1697, 0.6765], ["O", 0.8327, 0.6901, 0.7206], ["O", 0.1755, 0.6075, 0.8723], ["O", 0.7046, 0.7317, 0.4983], ["O", 0.7117, 0.1747, 0.795], ["O", 0.3539, 0.7917, 0.8648], ["Zr", 0.2156, 0.7562, 0.9188], ["O", 0.1973, 0.3072, 0.6518], ["O", 0.362, 0.1343, 0.7574], ["O", 0.4436, 0.9715, 0.495], ["O", 0.7375, 0.3127, 0.499], ["Tm", 0.9278, 0.5159, 0.5849], ["O", 0.0722, 0.9596, 0.5017], ["O", 0.3772, 0.3756, 0.4682], ["Zr", 0.5781, 0.3106, 0.6629], ["Zr", 0.1844, 0.1313, 0.9137], ["Zr", 0.9717, 0.7876, 0.7493], ["Zr", 0.4727, 0.0559, 0.6247], ["O", 0.9486, 0.1043, 0.7972], ["O", 0.2462, 0.8358, 0.5848], ["Zr", 0.881, 0.7953, 0.6434], ["O", 0.5757, 0.6439, 0.7423], ["Tm", 0.2667, 0.7348, 0.8016], ["O", 0.5861, 0.3643, 0.5994], ["Tm", 0.532, 0.1994, 0.8867], ["O", 0.815, 0.1073, 0.5451], ["N", 0.6855, 0.4644, 0.8108], ["O", 0.8651, 0.5649, 0.8791], ["N", 0.2445, 0.9597, 0.9435], ["O", 0.7832, 0.2821, 0.8804], ["Zr", 0.9361, 0.9809, 0.5551], ["Zr", 0.5502, 0.1606, 0.7536], ["O", 0.4866, 0.2348, 0.8171], ["N", 0.1206, 0.6437, 0.4757], ["O", 0.0014, 0.0709, 0.9074], ["O", 0.8757, 0.8817, 0.472], ["Tm", 0.6285, 0.5596, 0.6141], ["O", 0.1247, 0.1331, 0.9858], ["O", 0.1304, 0.322, 0.9161], ["O", 0.7505, 0.4711, 0.9442], ["O", 0.0825, 0.0798, 0.5725], ["O", 0.1326, 0.8968, 0.7581], ["Tm", 0.1331, 0.7206, 0.546], ["Tm", 0.5605, 0.8261, 0.7104], ["O", 0.311, 0.1082, 0.5979], ["Tm", 0.2796, 0.4343, 0.8943], ["O", 0.0777, 0.6471, 0.7836], ["O", 0.4086, 0.4351, 0.6663], ["O", 0.7005, 0.2019, 0.7074], ["Tm", 0.7333, 0.5202, 0.4934], ["Zr", 0.186, 0.502, 0.6475], ["O", 0.232, 0.4755, 0.7198], ["O", 0.2764, 0.6661, 0.662], ["O", 0.8889, 0.4065, 0.7507], ["Tm", 0.1139, 0.435, 0.7801], ["O", 0.5163, 0.6778, 0.6619], ["Zr", 0.4057, 0.5837, 0.713], ["O", 0.7267, 0.0391, 0.9598], ["Tm", 0.2625, 0.0177, 0.5342], ["Tm", 0.884, 0.3562, 0.6798], ["O", 0.8979, 0.9788, 0.6227], ["Zr", 0.6792, 0.5341, 0.8794], ["Zr", 0.7343, 0.269, 0.5695], ["O", 0.0352, 0.7945, 0.6805], ["O", 0.6257, 0.7058, 0.8775], ["Zr", 0.7781, 0.065, 0.666], ["O", 0.181, 0.0438, 0.681], ["O", 0.5004, 0.4428, 0.8773], ["O", 0.2613, 0.5739, 0.9519], ["O", 0.5483, 0.0078, 0.881], ["O", 0.378, 0.5813, 0.7856], ["O", 0.481, 0.3622, 0.7429], ["N", 0.7011, 0.4551, 0.6824], ["Zr", 0.5087, 0.8393, 0.8943], ["O", 0.6112, 0.9782, 0.757], ["O", 0.4939, 0.6588, 0.5722], ["Zr", 0.3167, 0.2867, 0.709], ["O", 0.6139, 0.6273, 0.9843], ["O", 0.1343, 0.5576, 0.5853], ["O", 0.9187, 0.2552, 0.9594], ["O", 0.0088, 0.4924, 0.6575], ["O", 0.8086, 0.6421, 0.6215], ["O", 0.5458, 0.2299, 0.9542], ["Zr", 0.4712, 0.434, 0.8081], ["Zr", 0.0054, 0.9807, 0.8466], ["N", 0.2775, 0.383, 0.8218], ["O", 0.7429, 0.4888, 0.5594], ["O", 0.9622, 0.7912, 0.5751], ["O", 0.5357, 0.5628, 0.4873], ["O", 0.8774, 0.967, 0.7299], ["O", 0.4914, 0.906, 0.5796], ["O", 0.9842, 0.3801, 0.8347], ["O", 0.1705, 0.0822, 0.8468], ["O", 0.877, 0.328, 0.6052], ["O", 0.3383, 0.2139, 0.8882], ["Tm", 0.0503, 0.086, 0.7357], ["O", 0.7139, 0.8866, 0.6675], ["Zr", 0.134, 0.1442, 0.6307], ["Zr", 0.8189, 0.3262, 0.8084], ["Zr", 0.2905, 0.2012, 0.8151], ["O", 0.1585, 0.2491, 0.7548], ["O", 0.3049, 0.7748, 0.4983], ["O", 0.813, 0.0172, 0.8608], ["Zr", 0.7301, 0.5458, 0.7396], ["Tm", 0.9949, 0.6769, 0.8486], ["O", 0.9388, 0.5074, 0.5064], ["Tm", 0.5065, 0.7738, 0.5151], ["N", 0.4517, 0.1743, 0.6811], ["O", 0.0586, 0.7334, 0.9546], ["O", 0.1035, 0.8316, 0.8693], ["O", 0.3698, 0.3796, 0.9806]]}, "structure_after_r2scan": {"lattice_angstrom": [[10.88, 0.0, 0.0], [0.0, 10.88, 0.0], [0.0, 0.0, 30.105]], "sites_fractional": [["Si", 0.9939, 0.9607, 0.4545], ["Si", 0.2772, 0.2621, 0.4528], ["Si", 0.0185, 0.5357, 0.4604], ["Si", 0.2349, 0.7263, 0.4518], ["Si", 0.5167, 0.0218, 0.449], ["Si", 0.7204, 0.2271, 0.4534], ["Si", 0.4703, 0.4768, 0.4486], ["Si", 0.7674, 0.7784, 0.4502], ["Si", 0.121, 0.3779, 0.4152], ["Si", 0.3774, 0.1292, 0.4038], ["Si", 0.1328, 0.8696, 0.4056], ["Si", 0.3698, 0.6198, 0.4046], ["Si", 0.623, 0.3711, 0.4056], ["Si", 0.8831, 0.1235, 0.4148], ["Si", 0.6251, 0.8794, 0.4051], ["Si", 0.876, 0.6261, 0.4082], ["Si", 0.0009, 0.2518, 0.3657], ["Si", 0.2509, 0.0011, 0.3609], ["Si", 0.0007, 0.7494, 0.3611], ["Si", 0.2415, 0.4943, 0.3622], ["Si", 0.5009, 0.2501, 0.3589], ["Si", 0.7565, 0.0054, 0.3628], ["Si", 0.4994, 0.7487, 0.3618], ["Si", 0.7504, 0.5007, 0.3622], ["Si", 0.125, 0.125, 0.3162], ["Si", 0.375, 0.375, 0.3162], ["Si", 0.125, 0.625, 0.3162], ["Si", 0.375, 0.875, 0.3162], ["Si", 0.625, 0.125, 0.3162], ["Si", 0.875, 0.375, 0.3162], ["Si", 0.625, 0.625, 0.3162], ["Si", 0.875, 0.875, 0.3162], ["Si", 0.0, 0.0, 0.271], ["Si", 0.25, 0.25, 0.271], ["Si", 0.0, 0.5, 0.271], ["Si", 0.25, 0.75, 0.271], ["Si", 0.5, 0.0, 0.271], ["Si", 0.75, 0.25, 0.271], ["Si", 0.5, 0.5, 0.271], ["Si", 0.75, 0.75, 0.271], ["Si", 0.125, 0.375, 0.2259], ["Si", 0.375, 0.125, 0.2259], ["Si", 0.125, 0.875, 0.2259], ["Si", 0.375, 0.625, 0.2259], ["Si", 0.625, 0.375, 0.2259], ["Si", 0.875, 0.125, 0.2259], ["Si", 0.625, 0.875, 0.2259], ["Si", 0.875, 0.625, 0.2259], ["Si", 0.0, 0.25, 0.1807], ["Si", 0.25, 0.0, 0.1807], ["Si", 0.0, 0.75, 0.1807], ["Si", 0.25, 0.5, 0.1807], ["Si", 0.5, 0.25, 0.1807], ["Si", 0.75, 0.0, 0.1807], ["Si", 0.5, 0.75, 0.1807], ["Si", 0.75, 0.5, 0.1807], ["Si", 0.125, 0.125, 0.1355], ["Si", 0.375, 0.375, 0.1355], ["Si", 0.125, 0.625, 0.1355], ["Si", 0.375, 0.875, 0.1355], ["Si", 0.625, 0.125, 0.1355], ["Si", 0.875, 0.375, 0.1355], ["Si", 0.625, 0.625, 0.1355], ["Si", 0.875, 0.875, 0.1355], ["Si", 0.0028, 0.9964, 0.0928], ["Si", 0.2482, 0.2513, 0.0881], ["Si", 0.9977, 0.5017, 0.0876], ["Si", 0.2497, 0.7504, 0.0905], ["Si", 0.4981, 0.0024, 0.0885], ["Si", 0.7483, 0.2512, 0.0894], ["Si", 0.5034, 0.4989, 0.092], ["Si", 0.752, 0.746, 0.089], ["Si", 0.1241, 0.3817, 0.0407], ["Si", 0.3714, 0.1243, 0.0411], ["Si", 0.1221, 0.8726, 0.0457], ["Si", 0.3796, 0.6253, 0.0483], ["Si", 0.6216, 0.3778, 0.0437], ["Si", 0.8762, 0.1168, 0.0489], ["Si", 0.6224, 0.8707, 0.045], ["Si", 0.8729, 0.6221, 0.0388], ["Si", 0.0121, 0.2243, 0.0035], ["Si", 0.2255, 0.008, 0.9979], ["Si", 0.9858, 0.7716, 0.9973], ["Si", 0.28, 0.4943, 0.9996], ["Si", 0.476, 0.2776, 0.9987], ["Si", 0.774, 0.9705, 0.0041], ["Si", 0.5132, 0.7291, 0.0004], ["Si", 0.7171, 0.5197, 0.9946], ["Zr", 0.4088, 0.7581, 0.615], ["Zr", 0.7933, 0.9816, 0.7941], ["O", 0.4295, 0.9043, 0.6635], ["N", 0.9106, 0.8337, 0.8134], ["Tm", 0.2286, 0.8534, 0.6931], ["Tm", 0.9453, 0.3929, 0.9079], ["O", 0.3623, 0.7711, 0.738], ["O", 0.4477, 0.7845, 0.9549], ["O", 0.6194, 0.1217, 0.4664], ["O", 0.2444, 0.1703, 0.4927], ["Zr", 0.8333, 0.1162, 0.9165], ["N", 0.6617, 0.1424, 0.6233], ["O", 0.8789, 0.874, 0.985], ["O", 0.9166, 0.172, 0.6926], ["O", 0.8315, 0.6783, 0.7261], ["O", 0.1848, 0.6074, 0.8736], ["O", 0.7034, 0.7245, 0.4955], ["O", 0.7195, 0.1646, 0.7976], ["O", 0.3632, 0.7942, 0.8657], ["Zr", 0.2265, 0.7598, 0.9204], ["O", 0.1822, 0.307, 0.653], ["O", 0.3693, 0.1365, 0.7555], ["O", 0.4566, 0.9581, 0.4926], ["O", 0.7383, 0.3074, 0.4993], ["Tm", 0.9301, 0.5172, 0.5844], ["O", 0.0657, 0.9592, 0.5035], ["O", 0.3772, 0.3703, 0.4678], ["Zr", 0.5632, 0.3004, 0.6621], ["Zr", 0.1924, 0.134, 0.9149], ["Zr", 0.9743, 0.7784, 0.7507], ["Zr", 0.5019, 0.0351, 0.6186], ["O", 0.9569, 0.0943, 0.7984], ["O", 0.258, 0.8305, 0.5846], ["Zr", 0.8841, 0.7949, 0.6435], ["O", 0.5719, 0.6297, 0.7448], ["Tm", 0.265, 0.7414, 0.8035], ["O", 0.5864, 0.3592, 0.6005], ["Tm", 0.5419, 0.2077, 0.8876], ["O", 0.8356, 0.1152, 0.5491], ["N", 0.6851, 0.4563, 0.8121], ["O", 0.8648, 0.5608, 0.8792], ["N", 0.2479, 0.9596, 0.9443], ["O", 0.785, 0.2727, 0.8822], ["Zr", 0.9623, 0.9983, 0.5643], ["Zr", 0.5556, 0.1338, 0.7638], ["O", 0.4889, 0.2396, 0.8178], ["N", 0.1212, 0.6431, 0.4751], ["O", 0.0106, 0.07, 0.9081], ["O", 0.8745, 0.8737, 0.4669], ["Tm", 0.6301, 0.5513, 0.6157], ["O", 0.1286, 0.1327, 0.9863], ["O", 0.1339, 0.3223, 0.9174], ["O", 0.751, 0.4684, 0.945], ["O", 0.1191, 0.079, 0.5784], ["O", 0.137, 0.8897, 0.7579], ["Tm", 0.136, 0.7219, 0.546], ["Tm", 0.5614, 0.8136, 0.7132], ["O", 0.3624, 0.0885, 0.5805], ["Tm", 0.2858, 0.4351, 0.8966], ["O", 0.0797, 0.6436, 0.7867], ["O", 0.3981, 0.4377, 0.6642], ["O", 0.647, 0.1717, 0.7095], ["Tm", 0.733, 0.5142, 0.4933], ["Zr", 0.1882, 0.5016, 0.6461], ["O", 0.2247, 0.4739, 0.7202], ["O", 0.2771, 0.6659, 0.6623], ["O", 0.888, 0.4032, 0.7526], ["Tm", 0.1153, 0.4349, 0.7822], ["O", 0.5188, 0.6691, 0.6639], ["Zr", 0.4011, 0.577, 0.7145], ["O", 0.7215, 0.0313, 0.9582], ["Tm", 0.2726, 0.0012, 0.5254], ["Tm", 0.8927, 0.3614, 0.679], ["O", 0.8981, 0.9819, 0.6285], ["Zr", 0.68, 0.5368, 0.8813], ["Zr", 0.7416, 0.2705, 0.5705], ["O", 0.0345, 0.7882, 0.6825], ["O", 0.6286, 0.7087, 0.8779], ["Zr", 0.7768, 0.0598, 0.6722], ["O", 0.1761, 0.0422, 0.6783], ["O", 0.5007, 0.4457, 0.8776], ["O", 0.2614, 0.5757, 0.954], ["O", 0.5496, 0.0143, 0.8772], ["O", 0.368, 0.5816, 0.7875], ["O", 0.4645, 0.375, 0.7413], ["N", 0.6988, 0.4379, 0.6834], ["Zr", 0.5156, 0.8461, 0.8947], ["O", 0.6137, 0.9557, 0.7658], ["O", 0.4901, 0.6432, 0.5733], ["Zr", 0.3101, 0.29, 0.7104], ["O", 0.6139, 0.6272, 0.9824], ["O", 0.1371, 0.5572, 0.584], ["O", 0.9223, 0.2513, 0.9603], ["O", 0.0107, 0.5038, 0.6563], ["O", 0.8077, 0.6435, 0.6204], ["O", 0.546, 0.2307, 0.9554], ["Zr", 0.4706, 0.4385, 0.8078], ["Zr", 0.0169, 0.9794, 0.8481], ["N", 0.2788, 0.3813, 0.8229], ["O", 0.7439, 0.4824, 0.5595], ["O", 0.9724, 0.801, 0.5791], ["O", 0.5335, 0.5571, 0.488], ["O", 0.8775, 0.9526, 0.7331], ["O", 0.5168, 0.8808, 0.5788], ["O", 0.9852, 0.3756, 0.8367], ["O", 0.1797, 0.0829, 0.8479], ["O", 0.8802, 0.3336, 0.6064], ["O", 0.3452, 0.2168, 0.8888], ["Tm", 0.0489, 0.0827, 0.7342], ["O", 0.712, 0.8811, 0.6696], ["Zr", 0.231, 0.1436, 0.6271], ["Zr", 0.8225, 0.3206, 0.8102], ["Zr", 0.295, 0.2019, 0.8155], ["O", 0.1593, 0.2457, 0.7563], ["O", 0.2991, 0.7829, 0.4981], ["O", 0.8228, 0.0087, 0.8635], ["Zr", 0.7274, 0.5327, 0.7413], ["Tm", 0.0019, 0.6759, 0.8529], ["O", 0.9384, 0.5079, 0.5062], ["Tm", 0.5093, 0.7607, 0.5157], ["N", 0.4054, 0.1804, 0.662], ["O", 0.0574, 0.7368, 0.951], ["O", 0.1222, 0.8316, 0.867], ["O", 0.37, 0.3807, 0.9804]]}, "definitions": "The barrier for holes is the channel's valence edge less the insulator's, and that for electrons is the insulator's conduction edge less the channel's. By our own rule, the glass's valence edge passes over one filled level for every 20 anions, which in oxides usually puts it 0.2 to 0.7 eV under the highest, and with nitrogen can put it further. Its conduction edge passes over up to as many empty levels that are spread over fewer than ten atoms.", "run_times": ["r²SCAN and HSE06 on the channel's crystal in our DFT code (8 atoms): 26 s on 16 vCPUs (Intel Xeon).", "melt, quench and vibrations of the glass with PET-MAD, 6 runs (95 atoms): 1,301 to 2,140 s each on 4 vCPUs (AMD EPYC, Intel Xeon).", "r²SCAN relaxation of the glass in our DFT code, 6 runs (95 atoms): 173 to 397 s each on 16 vCPUs (AMD EPYC, Intel Xeon).", "levels of the glass in our DFT code, once with HSE06 and twice with dielectric-dependent PBE0, 6 runs (95 atoms): 188 to 353 s each on 16 vCPUs (AMD EPYC, Intel Xeon).", "melt and quench of the insulator on the channel with PET-MAD, 10 runs (212 atoms): 607 to 1,398 s each on 16 vCPUs (AMD EPYC, Intel Xeon).", "r²SCAN relaxation of the stack in our DFT code, 10 runs (212 atoms): 144 to 315 s each on 16 vCPUs (AMD EPYC, Intel Xeon)."]}